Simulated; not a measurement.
{"film": "amorphous In–Zn oxide (In:Zn = 2:1)", "defect": "an oxygen vacancy", "series": "Oxygen vacancies in amorphous In–Zn oxide (In:Zn = 2:1), from site to site", "method": "Plane-wave PAW DFT in our DFT code, at the one k-point (¼, ¼, ¼) and at the film's own fixed lattice. r²SCAN found the structures, with the middle of a smooth cutoff at 330 eV in the searches and then at 540 eV. HSE06, DD-PBE0 and HISS are single points at those structures, at 510 eV. DD-PBE0 has 1/ε∞ = 0.246 of exact exchange, by the film's calculated ε∞, and HISS is a double range-separated hybrid. An even number of electrons was relaxed without spin, and then tested for a lower magnetic state in r²SCAN, but in the hybrids only at saddles with a narrow gap. \"HSE06, relaxed\" is no single point, but has each structure converged again in HSE06. At each charge DFT relaxed starting structures about the site, and for a full shell that stayed there a learned potential proposed more. The lowest form at the site was taken, which needn't be the lowest in the cell. Where hops were searched, it then settled, step by step, into any lower minimum that it reaches with its electrons kept, either over less than 0.2 eV or, if that minimum is no hop away, by a way no higher than its lowest hop. Values are for the settled form unless they say otherwise. A vacancy lies at that O site of the perfect film which is left over when all O are matched to those by the least movement, so it can move while trapped electrons stay on some of the same metals. An ionised one often settles at another site, and its main level then includes that move. Annealing, which wasn't done, would let an ionised one find lower sites and the glass close up further about it, and so raise its levels. A formation energy has the Fermi level at the conduction edge, counts O from ½O₂ and H from ½H₂ at rest, and has Kumagai and Oba's correction for a charge's images. A level (q/q′) is the Fermi level at which those charges tie. Levels are counted from the same method's conduction edge in the perfect cell, with its atoms at rest, so a negative one is in the gap and a positive one in the band. That edge is at Γ, from a 2×2×2 mesh. Electrons that spread over more than a quarter of the atoms are the band's, and give no value. Atoms' shares and charges, lengths and harmonic wavenumbers are r²SCAN's. A free energy adds the ideal gas and three modes for each atom that comes or goes, and no other change in the film's vibrations or edges. To see whether the glass itself had relaxed, each full shell's form was undone, with any missing O put back in the best of up to 25 holes. A form one hop away wasn't, and may include such a gain. It's the end of one of the lowest few hops, and others may end lower. In, Ga and Zn count as bonded to O within 2.65, 2.35 and 2.5 Å, and to H within 2.45, 2.2 and 2.25. A bond to O is broken or made if it passes that by 0.15 Å on both sides. Coordinates are in Å from the O, the vacant site, the H or the middle of two H.", "film's_making": "The film is modelled by 8 cubic, periodic and stoichiometric cells of 168 atoms, with no surface and no hydrogen of their own. A learned potential cooled each from a melt, at 30 K/ps from 1,900 to 700 K, at no pressure. Most compositions were cooled more slowly, but those like this one then tend to crystallise. r²SCAN relaxed the cells to zero pressure, though a cube keeps a shear stress of about 1 GPa, and aged them: it put a vacancy (neutral, and +2) or a proton at each O, or a hydride beside each metal atom, relaxed, undid that and relaxed again, and kept any form that was over 0.04 eV lower with no O–O or metal–metal bond. A wider search can still find lower ones. A sputtered or ALD film isn't made so, and its structure may differ.", "known_errors": "At 34 sites r²SCAN's search was repeated with twice the effort and another seed. Of their 60 forms, 49 kept their energy within 0.05 eV. Seven came out lower, by up to 0.4 eV (about 30% of r²SCAN's gap), and four higher, by up to 0.75. Forms in five compositions were relaxed again in cells eight times as large, in r²SCAN at the lower cutoff and with no new search. Some bare vacancies then gave their electrons to the band, and fell by 0.4 to 1.5 eV (30% of r²SCAN's gap or more), so the small cell can hold forms that a film wouldn't. They were all three neutral ones whose filled level lay within 0.3 eV of the conduction edge, three of 13 from there to 0.7, and seven of nine at +1 within 0.6, but none of 13 deeper forms. With electrons kept at the defect, 39 levels moved by 0.05 eV (root mean square; 4% of that gap), and 81 formation energies by 0.06, but 20 others, in which more than five atoms move over 0.5 Å, by 0.18 (15%). At the same structures, 16 r²SCAN levels differed in VASP by 0.04 eV, and 40 formation energies by 0.07 (root mean squares; 3 and 5% of the gap). From each method's conduction edge, 29 levels lay on average 0.57 eV higher in r²SCAN than in the RPA with G₀W₀'s edge, and 0.40 higher in HSE06 (19 and 14% of G₀W₀'s gap). DD-PBE0's and HISS's differed from the RPA's by 2 and 5% of it (root mean squares), though their gaps are 17% wider. Where the ionised vacancy barely stays at its site, how far it settles depends on the search. ", "lab_check": "We found no measured thermodynamic level or formation energy of this defect in an amorphous film, so those and their trends with composition are unchecked. In crystalline ZnO, each method makes the vacancy deep, with no stable +1 charge, as is observed. Its filled level's depth there was 32% (1.0 eV) less than its absorption peak's energy in HSE06, which misses our bar of 0.8 eV, and 9 to 11% less in DD-PBE0 and HISS. With no bar set, 53 neutral vacancies' filled levels in amorphous InGaZnO₄ were compared with the mean optical depths of states in two sorts of transistor, which were put down to vacancies only by comparison with DFT. On average HSE06's were 17 and 31% too shallow, DD-PBE0's 36 and 13% too deep, and HISS's within 15%. HSE06's gap of amorphous InGaZnO₄ is 21% under measured ones, and DD-PBE0's and HISS's are 8 to 9% over.", "cell": {"atoms": "In48 Zn24 O96", "side_Å": 12.98, "film's_density_g/cm³": 6.48}, "site": "cell 5, site 141 (In2Zn2), an O that was chosen at random, apart from its cell's others", "that_O_in_the_perfect_film": {"its_metals_(and_how_many_O_each_has)": "Zn at 1.89 Å (4 O), Zn at 1.98 Å (4 O), In at 2.15 Å (5 O), In at 2.18 Å (5 O)", "Bader_charge_e": -1.27, "electron's_potential_energy_over_the_mean_at_O_eV": -0.26, "atoms_within_3.5_Å_xyz": "O 0.00 0.00 0.00; Zn -1.13 0.56 -1.41; Zn 1.41 -1.13 -0.82; In -1.15 -1.28 1.29; In 0.82 1.24 1.60; O 1.68 -2.02 0.95; O 0.05 -0.40 2.77; O -1.78 -1.30 -1.82; O -1.81 2.21 -0.43; O 2.72 0.59 1.06; O 2.65 -0.05 -1.83; O -3.11 -0.68 0.75; O 0.79 3.17 0.89; O -1.01 -3.23 0.40; O 0.87 -2.95 -1.66"}, "cell's_gap_eV": {"r²SCAN": 0.92, "HSE06": 1.98, "DD-PBE0": 2.63, "HISS": 2.87, "HSE06, relaxed": 2.05}, "calculated_static_permittivity_in_the_correction": 14.2, "charges": [{"charge": "+2", "starting_structures": "29, of which 1 went to another place or bonding", "film's_change": {"furthest_move": "In by 1.48 Å", "move_over_0.5_Å": "2 In, 7 O and 1 Zn", "bonds_broken": "6 In–O and 1 Zn–O", "bonds_made": "10 In–O and 3 Zn–O"}, "atoms_within_3.5_Å_xyz": "Zn -1.57 0.37 -1.23; O 1.15 -1.81 0.45; In -0.90 -1.48 1.34; Zn 1.04 -1.29 -1.53; In 0.85 1.42 1.77; O -2.41 -0.40 0.43; O -0.91 -1.25 -1.99; O 0.15 -0.36 2.76; O -1.64 2.19 -0.63; O 2.69 0.48 1.02; O -1.33 1.90 2.06; O 2.54 -0.11 -1.94; O 0.98 3.12 0.64", "formation_energy_eV": {"r²SCAN": 1.76, "HSE06": 2.12, "DD-PBE0": 2.69, "HISS": 3.3, "HSE06, relaxed": 2.21}, "of_which_the_images'_correction_in_r²SCAN_eV": 0.25, "a_lower_form_one_hop_away": {"hop": "the vacancy moves", "barrier_in_r²SCAN_eV": 0.97, "formation_energy_eV": {"r²SCAN": 1.53, "HSE06": 1.76, "DD-PBE0": 2.33, "HISS": 2.84}}}, {"charge": "+1", "starting_structures": "6, of which 6 gave electrons to the conduction band", "no_form": "r²SCAN found none here, and the hybrids weren't tried."}, {"charge": "0", "starting_structures": "35, of which 13 gave electrons to the conduction band", "no_form": "Its form gave its electrons to the conduction band at the full cutoff."}], "level_(+2/0)_from_the_conduction_edge_eV": "None is given: in r²SCAN the lowest form that held further electrons lost them when relaxed further, so there it's probably a shallow donor.", "notes": ["At charge +2, the film doesn't go back once the defect is undone, but in r²SCAN stays 0.10 eV over where it began."], "note_on_the_runs": "A run of rough relaxations has up to four, with the time of all and the steps of the longest.", "run_times": ["rough r²SCAN relaxations of a search, in our DFT code, 23 runs (167 to 168 atoms): 60 to 563 s each on 4 vCPUs (AMD EPYC, Intel Xeon).", "relaxations with a learned potential, and not DFT, 2 runs (167 atoms): 6 to 8 s each on one shared H100.", "rough r²SCAN relaxations of a search, in our DFT code, 22 runs (167 to 168 atoms): 112 to 647 s each on 8 vCPUs (AMD EPYC, Intel Xeon).", "r²SCAN relaxation and single point, in our DFT code, 5 runs (167 to 168 atoms): 171 to 409 s each on 8 vCPUs (AMD EPYC, Intel Xeon).", "single points in HSE06, DD-PBE0, HISS, with the search for lower states, in our DFT code (167 atoms): 48 s on one H100.", "HSE06 relaxation and single point, in our DFT code, 3 runs (167 to 168 atoms): 19 to 25 s each on one H200.", "single points in HSE06, DD-PBE0, HISS, with the search for lower states, in our DFT code, 2 runs (167 to 168 atoms): 37 to 43 s each on one H200.", "the molecule O₂ in each method, in our DFT code (2 atoms): 246 s on 8 vCPUs (AMD EPYC).", "r²SCAN force constants by finite differences, in our DFT code (168 atoms): 153 s on 8 vCPUs (AMD EPYC).", "single points in r²SCAN, HSE06, DD-PBE0, HISS, with the search for lower states, in our DFT code (168 atoms): 121 s on one H200.", "single points in HSE06, with the search for lower states, in our DFT code (168 atoms): 36 s on one H200."]}